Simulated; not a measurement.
{"formula": "In4AsP3", "space_group": "P-43m", "property": "band gap under pressure", "method": {"name": "r²SCAN+rVV10, from cells of slightly less and more volume with the shape and atoms relaxed, at 0 K", "program": "dft", "known_error": "In our tests of r²SCAN on nine mostly stiff crystals without moments, the gap's dE/d ln V was on average 1.0 eV from the measured one and its dE/dP 7 meV per GPa, though a soft crystal's error per GPa can be many times that."}, "caution": "The crystal's structure or ground state is in some doubt; see the notes after the results.", "structure": {"cell": {"a": 5.934}, "sites": [["In", "4e", 0.2539, 0.2539, 0.2539], ["As", "1a", 0, 0, 0], ["P", "3c", 0, 0.5, 0.5]], "relaxed_in": "r²SCAN+rVV10", "starting_structure": "an ordered model of a disordered alloy, made by putting other elements into a structure from the Materials Project or the Crystallography Open Database and relaxing it with the learned potential PET-OMat"}, "values": {"gap_slope_with_pressure_meV_per_GPa": 82.6, "gap_slope_with_log_volume_eV": -5.61, "least_direct_gap_slope_with_log_volume_eV": -5.61, "hydrostatic_bulk_modulus_GPa": 68.0}, "ground_state": {"method": "r²SCAN+rVV10", "program": "dft", "energy_above_hull_meV_per_atom": 4, "band_gap_eV": 0.81, "magnetic_order": "none"}, "notes_on_the_results": {"notes": ["With 2% less and more volume (steps of 0.02 in ln V), and the shape and atoms relaxed, the pressure changes by +1.42 and −1.30 GPa, which is a bulk modulus of 68.0 GPa.", "The r²SCAN+rVV10 gap changes by +112 meV when squeezed and by −113 meV when stretched, so dE/d ln V is −5.61 eV and dE/dP is 82.6 meV per GPa.", "The gap stays direct, so the least direct gap has nearly the same slope.", "The remaining notes are on the crystal's structure and ground state.", "At its size, the gap in r²SCAN+rVV10 is typically 20 to 40% too narrow, by our tests, and can be under half the real one."]}, "run_times": {"this_property": ["r²SCAN+rVV10 relaxation in a fixed cell, 2 runs (8 atoms, 256 k-points): 9 s (1 step) and 15 s (2 steps) on 4 vCPUs (AMD EPYC).", "r²SCAN+rVV10 relaxation in a fixed cell (8 atoms, 256 k-points, 2 steps): 5 s on 16 vCPUs (AMD EPYC).", "r²SCAN+rVV10 single point with band energies, 3 runs (8 atoms, 108 k-points, bands at 26 k-points): 9 to 11 s each on 4 vCPUs (AMD EPYC), summing to 30 s.", "Together these used 4.9 vCPU-minutes."]}}